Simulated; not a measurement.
{"material": "amorphous SiO₂/largely crystalline HfO₂ with an oxide layer of 50% La and 50% Lu, at 10.9×10¹⁴ cations/cm²", "family": "thinner and thicker dipole layers between amorphous silica and largely crystalline hafnia", "design": {"dopant": "La", "codopant": "Lu", "share": 50, "cations": 12}, "added_cations_1e14_per_cm2": {"La": 5.44, "Lu": 5.44}, "method": "Learned potentials made this structure. NEP89 quenched the two films, and PET-MAD relaxed them, and then, with every mass set to 25 u, melted the middle of the stack at 5000 K, held it at 3200 K for 4.5 ps, cooled it to 1400 K in 9 ps and then to 100 K, and relaxed it. r²SCAN at 500 eV (PAW, Γ point, dipole correction) then relaxed it for up to 12 steps, towards 0.12 eV/Å. Atoms tagged 0 stayed where the potentials put them, and those tagged 2 moved as one body. The undoped stacks' and crystalline oxides' values were calculated beforehand in the DFT code, with the same PAW files. A threshold shift is the vacuum step of a blank, which is the same stack with a layer of HfO₂, less this stack's. The blank's layer has as many cations as this one. What HSE06 adds to the blank is taken from a blank with eight. No cell was tested for whether bonds still join the silica to the hafnia.", "check_against_measurements": "At this dose the method failed its check. With La, Al and Y, mean shifts from the blank were 0.37 V off, where predicting no shift gives 0.29, though the three came out in the measured order. From the stack with no layer, which wasn't the check's zero, they were 0.20 V off. The measured values were interpolated or scaled from other doses, and the other elements and quantities are unchecked at this one. Measured with La alone, in other stacks: −55 mV for each 10¹⁴/cm² (Suarez-Segovia et al., IEEE Electron Device Letters), and −0.35 V from a cap of unknown dose (Sato et al., VLSI Symposium 2008). No measured shift was compared for Lu.", "limits": "There is no silicon channel, gate metal or fixed charge, and the layer was put at the interface by hand. The potentials have no explicit long-range electrostatics. PET-MAD's energies favour large dipoles more than r²SCAN's do, so it probably exaggerates differences between layers. The slab's free faces can set its gap. The melt's height is fixed by an assumed volume for each oxide, which the added thickness mostly repeats.", "note": "This is one small glass. Its step scatters from glass to glass by 0.6 to 1.2 V, depending on the layer, so only the mean of many is a prediction. A state's shares are as the DFT code divides it among the atoms, and another division would give other shares.", "zero_of_the_shifts": "The blank only adds HfO₂ to HfO₂, which should shift nothing, yet its vacuum step lies 0.41 ± 0.05 V from that of the stack with no layer, for an unknown cause. So the zero of these shifts is unsure by about that much, and those from the blank were mostly more negative than the measured ones.", "threshold_shift_of_all_cells_V": {"mean": -0.626, "standard_error": 0.07, "cells": 127, "mean_from_the_stack_with_no_layer": -0.213}, "r2SCAN": {"vacuum_step_hafnia_less_silica_eV": -0.968, "slab_gap_eV": 3.675, "highest_filled_state_shares": {"Si": 0.0, "O": 0.87, "Hf": 0.01, "Lu": 0.05, "La": 0.07}, "lowest_empty_state_shares": {"Si": 0.0, "O": 0.39, "Hf": 0.61, "Lu": 0.0, "La": 0.0}, "threshold_shift_V": -0.38, "largest_force_left_eV_per_angstrom": 0.116, "dopants": {"La": {"effective_coordination_number": 4.78, "oxygen_bond_angstrom": 2.402, "share_of_its_oxygens_on_Si": 0.45, "share_of_its_oxygens_on_Hf": 0.41}, "Lu": {"effective_coordination_number": 5.45, "oxygen_bond_angstrom": 2.207, "share_of_its_oxygens_on_Si": 0.36, "share_of_its_oxygens_on_Hf": 0.5}}, "Si_O_Si_bridges": 41, "oxygens_on_one_Si": 14, "O_O_bonds": 0}, "structure_from_the_learned_potentials": {"cell_angstrom": [10.5, 10.5, 31.0], "elements": "Si O Si Si Si O O O O Si O O Si O O O O O Si O O Si O O Si Si O Si O Si O O O O Si O O Si O Si O O O Si Si O Si Si Si O Si O O O Si O O O O O O O O Si O O O O O Si O O O Hf Hf Hf Hf Hf Hf O Hf O Hf O O O O O Hf Hf O O O O Hf O O O Hf O O O O O Hf O O O O Hf Hf Hf Hf O O O O O O O O Hf O Hf O O O Hf O O O O Hf O O O O Hf O Hf O O Hf O O Lu Lu O Lu O O La O O O O O O Lu Lu O La La La O O O O O La La O Lu O", "tags": "111101100011101111100011001001100010010001111001001111000110010000110111121221211111212122211222211112121211212212112211112112211122112222221222111111111111111111111111111111", "positions_angstrom": [[8.702, 10.021, 11.15], [8.111, 5.925, 14.473], [6.241, 8.445, 11.931], [2.171, 7.056, 9.635], [8.864, 7.868, 6.531], [3.797, 5.457, 12.479], [1.212, 5.761, 10.003], [5.533, 2.681, 6.868], [7.373, 4.471, 6.228], [2.384, 2.802, 9.084], [9.456, 2.556, 13.914], [9.45, 4.156, 10.426], [5.06, 4.69, 11.909], [10.433, 10.126, 8.759], [3.741, 9.742, 10.07], [8.694, 0.797, 10.06], [8.9, 8.561, 10.375], [3.221, 1.728, 9.933], [7.852, 7.582, 9.602], [9.747, 3.645, 5.58], [7.304, 3.575, 8.673], [9.928, 2.061, 5.96], [6.635, 7.612, 13.305], [9.878, 10.333, 12.182], [4.35, 5.27, 8.988], [6.373, 3.944, 7.379], [2.324, 7.868, 11.033], [0.784, 9.171, 7.747], [3.167, 4.187, 8.869], [6.634, 5.997, 13.846], [0.733, 4.315, 12.289], [6.188, 0.344, 5.85], [8.029, 0.079, 7.695], [1.421, 7.861, 8.433], [0.535, 4.463, 10.716], [2.064, 2.247, 7.621], [4.922, 0.519, 8.202], [5.747, 1.632, 12.284], [10.311, 8.581, 6.61], [8.949, 4.845, 6.361], [3.718, 6.763, 9.068], [8.54, 0.295, 14.644], [7.274, 9.714, 11.949], [8.489, 4.598, 9.211], [4.42, 0.648, 9.719], [1.906, 10.106, 7.064], [2.13, 1.106, 6.487], [1.689, 3.167, 15.619], [5.07, 1.144, 6.702], [5.334, 5.141, 7.72], [3.24, 9.138, 11.491], [7.368, 1.798, 12.469], [5.559, 1.095, 10.752], [7.914, 5.988, 9.764], [7.746, 10.481, 6.089], [3.649, 1.097, 5.904], [9.071, 6.394, 5.856], [5.165, 4.803, 10.294], [4.65, 8.683, 12.234], [9.815, 1.931, 7.589], [0.899, 1.515, 5.489], [3.13, 3.866, 15.539], [9.45, 4.824, 7.918], [9.256, 0.728, 8.528], [8.181, 7.773, 8.016], [7.981, 8.925, 5.65], [6.534, 5.207, 12.416], [1.239, 2.39, 16.978], [8.751, 1.072, 5.372], [8.068, 1.694, 13.934], [6.429, 7.868, 10.403], [1.138, 3.058, 10.072], [10.398, 5.722, 20.482], [7.052, 9.247, 25.199], [3.591, 9.225, 21.49], [8.802, 6.663, 24.1], [5.3, 1.411, 24.097], [3.624, 2.422, 21.269], [5.3, 6.66, 24.101], [5.564, 1.653, 21.946], [6.89, 3.7, 21.809], [10.214, 8.385, 19.656], [8.893, 2.775, 19.015], [0.108, 9.734, 16.192], [1.799, 0.042, 25.568], [8.838, 3.556, 22.115], [0.055, 5.254, 23.62], [0.789, 0.307, 19.099], [0.051, 9.25, 25.199], [1.8, 6.661, 24.104], [0.047, 0.004, 23.615], [7.169, 2.527, 20.054], [2.241, 4.023, 21.428], [3.549, 10.499, 23.613], [0.051, 3.997, 25.201], [7.052, 2.524, 23.809], [1.798, 2.848, 25.625], [3.57, 5.456, 19.216], [3.481, 5.73, 21.174], [8.738, 1.592, 17.45], [7.055, 5.346, 20.721], [8.802, 8.098, 25.627], [1.485, 1.915, 14.539], [5.3, 0.04, 25.57], [6.949, 7.3, 21.299], [0.052, 7.78, 23.809], [4.454, 1.061, 16.249], [8.813, 7.241, 22.073], [8.799, 0.04, 25.574], [6.82, 8.442, 17.815], [8.802, 1.412, 24.099], [3.551, 9.247, 25.198], [0.342, 0.502, 20.987], [1.8, 8.101, 25.628], [10.476, 2.616, 20.251], [3.381, 7.79, 20.228], [7.053, 10.497, 23.614], [3.55, 7.773, 23.812], [7.643, 7.66, 19.521], [1.809, 6.61, 22.054], [2.691, 9.326, 17.769], [0.742, 9.06, 17.945], [0.05, 2.532, 23.806], [6.803, 0.376, 20.762], [1.419, 9.308, 21.577], [7.052, 7.774, 23.81], [8.798, 5.29, 25.571], [0.189, 7.619, 21.389], [5.026, 3.118, 12.444], [8.771, 0.415, 21.194], [5.301, 2.848, 25.624], [3.547, 5.247, 23.618], [0.21, 4.146, 21.615], [1.761, 1.537, 21.992], [7.048, 5.248, 23.616], [3.55, 2.524, 23.81], [5.299, 5.289, 25.573], [3.549, 3.996, 25.201], [8.802, 2.848, 25.627], [1.798, 1.413, 24.096], [5.856, 3.134, 17.138], [5.301, 8.099, 25.624], [7.051, 3.996, 25.199], [1.8, 5.291, 25.58], [3.985, 2.725, 19.401], [10.142, 1.233, 15.871], [5.122, 3.276, 15.158], [2.472, 10.127, 12.476], [3.282, 7.224, 17.93], [7.03, 2.32, 14.991], [0.695, 4.414, 15.341], [2.496, 6.068, 14.313], [5.511, 5.388, 14.81], [6.333, 9.505, 16.157], [0.191, 6.834, 14.026], [8.558, 7.778, 17.025], [5.85, 9.185, 21.33], [5.45, 7.063, 17.858], [9.829, 4.85, 13.872], [9.492, 6.482, 18.556], [5.089, 0.787, 13.451], [3.024, 1.177, 18.113], [9.122, 8.297, 14.774], [4.29, 9.668, 14.962], [8.653, 4.532, 18.336], [4.86, 4.115, 21.466], [3.365, 7.569, 15.669], [0.981, 7.077, 17.744], [6.627, 10.377, 18.808], [0.98, 1.448, 12.372], [5.656, 4.594, 18.729], [5.122, 6.728, 22.027], [6.622, 1.101, 16.823], [3.647, 0.362, 20.497]]}, "structure_after_r2SCAN": {"cell_angstrom": [10.5, 10.5, 31.0], "elements": "Si O Si Si Si O O O O Si O O Si O O O O O Si O O Si O O Si Si O Si O Si O O O O Si O O Si O Si O O O Si Si O Si Si Si O Si O O O Si O O O O O O O O Si O O O O O Si O O O Hf Hf Hf Hf Hf Hf O Hf O Hf O O O O O Hf Hf O O O O Hf O O O Hf O O O O O Hf O O O O Hf Hf Hf Hf O O O O O O O O Hf O Hf O O O Hf O O O O Hf O O O O Hf O Hf O O Hf O O Lu Lu O Lu O O La O O O O O O Lu Lu O La La La O O O O O La La O Lu O", "tags": "111101100011101111100011001001100010010001111001001111000110010000110111121221211111212122211222211112121211212212112211112112211122112222221222111111111111111111111111111111", "positions_angstrom": [[8.735, 10.044, 11.13], [8.286, 6.115, 14.332], [6.256, 8.53, 11.887], [2.185, 7.076, 9.634], [8.864, 7.868, 6.531], [3.915, 5.532, 12.425], [1.215, 5.787, 9.957], [5.533, 2.681, 6.868], [7.373, 4.471, 6.228], [2.384, 2.802, 9.084], [9.654, 2.66, 13.731], [9.46, 4.197, 10.428], [5.184, 4.768, 11.876], [10.433, 10.126, 8.759], [3.8, 9.776, 10.079], [8.725, 0.827, 10.055], [8.914, 8.568, 10.375], [3.21, 1.734, 9.948], [7.853, 7.602, 9.601], [9.747, 3.645, 5.58], [7.304, 3.575, 8.673], [9.928, 2.061, 5.96], [6.719, 7.74, 13.243], [9.918, 10.319, 12.166], [4.35, 5.27, 8.988], [6.373, 3.944, 7.379], [2.343, 7.907, 11.02], [0.784, 9.171, 7.747], [3.167, 4.187, 8.869], [6.783, 6.147, 13.768], [0.842, 4.36, 12.219], [6.188, 0.344, 5.85], [8.029, 0.079, 7.695], [1.421, 7.861, 8.433], [0.554, 4.488, 10.667], [2.064, 2.247, 7.621], [4.922, 0.519, 8.202], [5.885, 1.718, 12.212], [10.311, 8.581, 6.61], [8.949, 4.845, 6.361], [3.718, 6.763, 9.068], [8.688, 0.486, 14.603], [7.276, 9.807, 11.869], [8.483, 4.612, 9.215], [4.45, 0.693, 9.724], [1.906, 10.106, 7.064], [2.13, 1.106, 6.487], [1.884, 3.355, 15.53], [5.07, 1.144, 6.702], [5.334, 5.141, 7.72], [3.266, 9.173, 11.485], [7.512, 1.872, 12.352], [5.621, 1.222, 10.672], [7.913, 6.007, 9.759], [7.746, 10.481, 6.089], [3.649, 1.097, 5.904], [9.071, 6.394, 5.856], [5.221, 4.807, 10.257], [4.665, 8.711, 12.225], [9.815, 1.931, 7.589], [0.899, 1.515, 5.489], [3.312, 4.078, 15.483], [9.45, 4.824, 7.918], [9.256, 0.728, 8.528], [8.181, 7.773, 8.016], [7.981, 8.925, 5.65], [6.65, 5.334, 12.348], [1.453, 2.582, 16.892], [8.751, 1.072, 5.372], [8.239, 1.844, 13.806], [6.426, 7.923, 10.366], [1.108, 3.064, 10.02], [10.81, 6.114, 20.373], [7.474, 9.75, 25.039], [4.006, 9.609, 21.339], [9.224, 7.166, 23.94], [5.722, 1.914, 23.938], [4.031, 2.839, 21.148], [5.722, 7.164, 23.941], [5.988, 2.104, 21.794], [7.319, 4.135, 21.642], [10.629, 8.766, 19.494], [9.302, 3.14, 18.816], [0.383, 9.955, 16.04], [2.221, 0.545, 25.409], [9.256, 3.91, 22.006], [0.477, 5.758, 23.461], [1.22, 0.644, 18.963], [0.473, 9.753, 25.04], [2.222, 7.164, 23.945], [0.469, 0.507, 23.456], [7.598, 2.961, 19.895], [2.649, 4.462, 21.365], [3.971, 11.002, 23.454], [0.473, 4.501, 25.042], [7.474, 3.028, 23.65], [2.22, 3.351, 25.465], [3.945, 5.838, 19.109], [3.896, 6.137, 21.051], [9.028, 1.914, 17.307], [7.471, 5.78, 20.573], [9.224, 8.602, 25.467], [1.701, 2.117, 14.435], [5.722, 0.543, 25.41], [7.367, 7.735, 21.154], [0.474, 8.283, 23.65], [4.724, 1.419, 16.122], [9.231, 7.697, 21.917], [9.221, 0.544, 25.414], [7.154, 8.753, 17.682], [9.224, 1.915, 23.939], [3.973, 9.751, 25.038], [0.746, 0.91, 20.841], [2.222, 8.604, 25.468], [10.873, 3.02, 20.074], [3.783, 8.257, 20.002], [7.475, 11.001, 23.454], [3.972, 8.277, 23.652], [8.066, 8.089, 19.392], [2.277, 7.114, 21.899], [3.092, 9.696, 17.476], [1.156, 9.419, 17.782], [0.472, 3.035, 23.647], [7.202, 0.799, 20.604], [1.824, 9.738, 21.433], [7.474, 8.277, 23.651], [9.22, 5.793, 25.411], [0.61, 8.03, 21.226], [5.19, 3.21, 12.436], [9.174, 0.812, 21.003], [5.723, 3.351, 25.464], [3.969, 5.75, 23.458], [0.616, 4.511, 21.465], [2.15, 1.99, 21.831], [7.47, 5.751, 23.456], [3.972, 3.028, 23.65], [5.721, 5.792, 25.414], [3.971, 4.499, 25.041], [9.224, 3.352, 25.467], [2.22, 1.916, 23.936], [6.16, 3.39, 17.052], [5.723, 8.602, 25.465], [7.473, 4.499, 25.039], [2.222, 5.794, 25.421], [4.298, 3.165, 19.286], [10.36, 1.436, 15.732], [5.306, 3.444, 15.104], [2.49, 10.188, 12.434], [3.656, 7.554, 17.808], [7.24, 2.57, 14.828], [0.851, 4.566, 15.266], [2.696, 6.242, 14.269], [5.685, 5.558, 14.762], [6.514, 9.787, 16.094], [0.396, 6.964, 13.909], [8.826, 8.023, 16.848], [6.269, 9.616, 21.2], [5.832, 7.347, 17.75], [9.993, 4.99, 13.795], [9.862, 6.857, 18.433], [5.239, 0.824, 13.336], [3.379, 1.565, 18.018], [9.372, 8.482, 14.593], [4.425, 9.9, 14.991], [9.05, 4.896, 18.166], [5.276, 4.542, 21.319], [3.64, 7.739, 15.57], [1.359, 7.431, 17.636], [7.0, 10.735, 18.681], [1.029, 1.532, 12.311], [6.04, 4.94, 18.577], [5.512, 7.204, 21.861], [6.93, 1.37, 16.709], [4.069, 0.771, 20.38]]}, "run_times": ["melt and quench of 2 cells with the learned potential PET-MAD, 64 runs (174 atoms): 2,757 to 5,370 s each on 4 vCPUs (AMD EPYC, Intel Xeon).", "r²SCAN relaxation, 128 runs (174 atoms): 119 to 1,285 s each on 16 vCPUs (AMD EPYC, Intel Xeon).", "HSE06 single point, 3 runs (174 atoms): 583 to 1,109 s each on 16 vCPUs (AMD EPYC, Intel Xeon)."]}